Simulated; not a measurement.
{"subject": "Diffusion of Al in place of Ti, with one Ti vacancy, along the (101) twin boundary of TiSi2 (C54)", "series": ["Vacancies, alone or with a guest, diffusing along the (101) twin boundary of TiSi2 (C54), in which the moving element changes", "Diffusion of Al in place of Ti, with one Ti vacancy, along grain boundaries of TiSi2 (C54), in which the boundary changes"], "method": "Plane-wave PAW r²SCAN, at a cutoff of 360 eV, with no spin–orbit coupling, zero-point energy, tunnelling or entropy. The periodic cell has 168 sites and one defect, 9.6 Å from its images. Its size is fixed, as are the atoms at its second boundary, 14.5 Å away. The perfect crystal's cell has 96 sites, and meshes that are about as dense. A learned potential proposed the defect's forms and the hops between them, some of several atoms at once, within about 4.5 Å of the boundary. An optimiser of ours then relaxed on r²SCAN's forces the forms that might be lowest, and the forms and saddles of the lowest routes, aiming at 0.03 eV/Å, on 6 k-points and with a Gaussian smearing of 0.25 eV. Those runs had no spin. It passed by those of the host's hops that the potential, corrected by the case's DFT results, put about 0.3 eV or more under their route's top. Hops in which atoms pass from site to site in a ring round the cell, or that take an antisite about half its width from the rest of the defect, were left out. Each relaxed hop was traced from end to end, in steps that move no atom by more than about 1 Å, so a short one may have no points but its ends and its top. No frequencies were calculated. Each energy is a single point on 24 k-points, with a search for lower electronic states, extrapolated from a smearing of 0.15 eV. There the program solves a few k-points and interpolates to the rest, and the search's trials take a coarser mesh. The other methods are such single points on r²SCAN's deciding structures, on 24 k-points, scaled to their own volume of TiSi2: PBEsol (330 eV, lengths × 0.996) and RPBE (330 eV, lengths × 1.0114). Lengths, charges and moments are r²SCAN's. A route is a chain of hops that carries Al on without end, at least partly along the named direction, and its migration barrier is its highest point over that defect's lowest form. A guest and its vacancy or extra atom travel together, within about half the cell's width, so routes on which they part are left out. Of the host's atoms only Ti was sent from site to site, so forms and routes with antisites weren't sought, though any that turned up count. They could raise or lower the barrier. Each migration barrier counts from the lowest state in its own cell, so where the boundary binds the mover it can have a higher one than the crystal and still carry more.", "known_errors": "In random cases without a gap, a second search, twice as hard and on another potential, changed the easiest direction's value by 0.03 eV on average (2% of the mean value), and by over 0.1 eV in 4 of 32, and the other direction's by 0.02 eV on average (1% of the mean value), and by over 0.1 eV in 3 of 32. In tests, mostly of metals' grain boundaries, a new search in a cell of about twice the area changed the easiest direction's value by 0.15 eV on average (8% of the mean value), and by over 0.1 eV in 7 of 12, and the other direction's by 0.13 eV on average (6% of the mean value), and by over 0.1 eV in 3 of 11. One ordered boundary or interface at 0 K isn't a real one, which is more disordered and has many routes. ", "lab_check": "Too few measurements could be compared to pass or fail our migration barriers in conducting compounds. The mean error of r²SCAN was 1.56 eV for 3 loosely measured activation energies of guests in films of TiN (205% of their size, with all of ours too high). Such measurements disagree widely, and a film may have open gaps between its grains.", "clean_boundary": {"method": "r²SCAN", "crystal": "C54", "disorientation_deg": 58.59, "energy_J_m2": 0.306, "excess_volume_A": -0.12, "work_of_separation_J_m2": 3.55, "roomiest_hole_radius_A": 1.76, "roomiest_hole_radius_in_the_bulk_A": 1.74, "repeat_in_coincidence_cells": 1, "found_by": "A search of 928 trials on interatomic potentials, ranked by the learned PET-MAD, varied the grains' slide, the boundary's number of atoms and its repeat, at the crystal's composition. r²SCAN relaxed the lowest candidates, and this is the lowest of those that ended soundly, or the simplest that ties with it."}, "doubts": ["At the boundary a lone Ti vacancy's lowest route passes through antisites in r²SCAN. Those weren't sought systematically beside the guest, so the guest's barrier may be too high, and its values don't compare with that vacancy's.", "Some of these results are doubtful; see the notes after them."], "in_the_perfect_crystal": [{"defect": "Al in place of Ti, with one Ti vacancy", "searched": {"PET-MAD": {"starts": 30, "forms": 17, "paths": 134}, "r²SCAN": {"forms": 10, "paths": 3, "further_tops_looked_at": 8}}, "forms": [{"form": "A", "Al": {"neighbours_A": {"Si": [2.58, 2.6, 2.6, 2.61, 2.81, 2.84, 2.86, 2.87, 2.91, 2.93], "Ti": [3.13, 3.15, 3.18, 3.26]}, "next_atom_beyond_those_A": 4.13, "Voronoi_volume_A3": 15.2, "from_the_nearest_Ti_site_A": 0.07, "Bader_charge_e": 1.77}, "emptiest_Ti_site_before_it_was_emptied": {"neighbours_A": {"Si": [2.55, 2.55, 2.55, 2.55, 2.74, 2.74, 2.74, 2.74, 2.78, 2.78], "Ti": [3.19, 3.19, 3.19, 3.19]}, "next_atom_beyond_those_A": 4.18, "Voronoi_volume_A3": 14.0}, "nearest_atom_to_that_site_now_A": 2.31, "Al_to_that_A": 4.59, "over_the_lowest_form_eV": {"r²SCAN": 0.0}}, {"form": "B", "Al": {"neighbours_A": {"Si": [2.61, 2.61, 2.61, 2.61, 2.84, 2.84, 2.84, 2.84, 2.89, 2.89], "Ti": [3.17, 3.18, 3.18, 3.18]}, "next_atom_beyond_those_A": 4.17, "Voronoi_volume_A3": 15.2, "from_the_nearest_Ti_site_A": 0.0, "Bader_charge_e": 1.77}, "emptiest_Ti_site_before_it_was_emptied": {"neighbours_A": {"Si": [2.55, 2.55, 2.55, 2.55, 2.74, 2.74, 2.74, 2.74, 2.78, 2.78], "Ti": [3.19, 3.19, 3.19, 3.19]}, "next_atom_beyond_those_A": 4.18, "Voronoi_volume_A3": 14.0}, "nearest_atom_to_that_site_now_A": 2.41, "Al_to_that_A": 8.52, "over_the_lowest_form_eV": {"r²SCAN": 0.04}}, {"form": "C", "Al": {"neighbours_A": {"Si": [2.58, 2.63, 2.64, 2.73, 2.79, 2.81, 2.84, 2.85, 2.9, 2.93], "Ti": [3.13, 3.13, 3.19, 3.25]}, "next_atom_beyond_those_A": 4.11, "Voronoi_volume_A3": 15.4, "from_the_nearest_Ti_site_A": 0.07, "Bader_charge_e": 1.72}, "emptiest_Ti_site_before_it_was_emptied": {"neighbours_A": {"Si": [2.55, 2.55, 2.55, 2.55, 2.74, 2.74, 2.74, 2.74, 2.78, 2.78], "Ti": [3.19, 3.19, 3.19, 3.19]}, "next_atom_beyond_those_A": 4.18, "Voronoi_volume_A3": 14.0}, "nearest_atom_to_that_site_now_A": 2.25, "Al_to_that_A": 4.82, "over_the_lowest_form_eV": {"r²SCAN": 0.15}}], "main_hops": [{"hop": 1, "between_forms": ["A", "A"], "atoms_that_move_A": [["Al", 4.53]], "Al_at_the_top": {"neighbours_A": {"Si": [2.43, 2.46, 2.69, 2.71, 2.75, 2.78]}, "next_atom_beyond_those_A": 3.32, "Voronoi_volume_A3": 19.1, "Bader_charge_e": 1.63}, "top": "A saddle that converged only to 0.10 eV/Å.", "top_over_its_two_ends_eV": {"r²SCAN": [3.07, 3.07]}, "top_over_the_lowest_form_eV": {"r²SCAN": 3.07}}, {"hop": 2, "between_forms": ["C", "A"], "atoms_that_move_A": [["Ti", 3.28]], "Ti_at_the_top": {"neighbours_A": {"Si": [2.52, 2.56, 2.58, 2.6, 2.65, 2.91, 2.97, 2.97]}, "next_atom_beyond_those_A": 3.4, "Voronoi_volume_A3": 18.2, "Bader_charge_e": 1.29}, "top_over_its_two_ends_eV": {"r²SCAN": [3.73, 3.87]}, "top_over_the_lowest_form_eV": {"r²SCAN": 3.87}}], "lowest_route_in_any_direction": {"hops_in_a_repeat": 8, "repeat_A": 4.88, "highest_hop": 2, "migration_barrier_eV": {"r²SCAN": 3.87, "PBEsol": 4.23, "RPBE": 3.77}}}], "at_the_boundary": [{"defect": "Al in place of Ti, with one Ti vacancy", "searched": {"PET-MAD": {"starts": 67, "forms": 119, "paths": 1325}, "r²SCAN": {"forms": 54, "paths": 29, "further_tops_looked_at": 28}}, "forms": [{"form": "A", "Al": {"height_A": 2.17, "neighbours_A": {"Si": [2.54, 2.56, 2.58, 2.7, 2.71, 2.76, 2.76, 2.82, 2.83, 2.9], "Ti": [3.02, 3.17, 3.23]}, "next_atom_beyond_those_A": 4.04, "Voronoi_volume_A3": 14.7, "from_the_nearest_Ti_site_A": 0.24, "Bader_charge_e": 1.83}, "emptiest_Ti_site_before_it_was_emptied": {"height_A": 1.98, "neighbours_A": {"Si": [2.55, 2.55, 2.56, 2.57, 2.62, 2.72, 2.76, 2.79, 2.79, 2.8], "Ti": [3.14, 3.18, 3.18, 3.25]}, "next_atom_beyond_those_A": 3.96, "Voronoi_volume_A3": 14.1}, "nearest_atom_to_that_site_now_A": 2.32, "Al_to_that_A": 3.28, "over_the_lowest_form_eV": {"r²SCAN": 0.0}}, {"form": "B", "Al": {"height_A": 2.17, "neighbours_A": {"Si": [2.54, 2.56, 2.58, 2.68, 2.68, 2.78, 2.8, 2.81, 2.83, 2.88], "Ti": [3.02, 3.16, 3.25]}, "next_atom_beyond_those_A": 4.01, "Voronoi_volume_A3": 14.7, "from_the_nearest_Ti_site_A": 0.24, "Bader_charge_e": 1.85}, "emptiest_Ti_site_before_it_was_emptied": {"height_A": 1.98, "neighbours_A": {"Si": [2.55, 2.55, 2.56, 2.57, 2.62, 2.72, 2.76, 2.79, 2.79, 2.8], "Ti": [3.14, 3.18, 3.18, 3.25]}, "next_atom_beyond_those_A": 3.96, "Voronoi_volume_A3": 14.1}, "nearest_atom_to_that_site_now_A": 2.41, "Al_to_that_A": 3.29, "over_the_lowest_form_eV": {"r²SCAN": 0.07}}, {"form": "C", "Al": {"height_A": 2.15, "neighbours_A": {"Si": [2.55, 2.67, 2.7, 2.72, 2.75, 2.78, 2.78, 2.8, 2.8, 3.05], "Ti": [3.05, 3.14, 3.24, 3.24]}, "next_atom_beyond_those_A": 4.03, "Voronoi_volume_A3": 15.2, "from_the_nearest_Ti_site_A": 0.21, "Bader_charge_e": 1.71}, "emptiest_Ti_site_before_it_was_emptied": {"height_A": 1.98, "neighbours_A": {"Si": [2.55, 2.55, 2.56, 2.57, 2.62, 2.72, 2.76, 2.79, 2.79, 2.8], "Ti": [3.14, 3.18, 3.18, 3.25]}, "next_atom_beyond_those_A": 3.96, "Voronoi_volume_A3": 14.1}, "nearest_atom_to_that_site_now_A": 2.27, "Al_to_that_A": 4.88, "over_the_lowest_form_eV": {"r²SCAN": 0.09}}, {"form": "D", "Al": {"height_A": 4.15, "neighbours_A": {"Si": [2.58, 2.58, 2.59, 2.6, 2.77, 2.77, 2.83, 2.88, 2.89, 2.91], "Ti": [3.14, 3.15, 3.19, 3.22]}, "next_atom_beyond_those_A": 4.15, "Voronoi_volume_A3": 14.9, "from_the_nearest_Ti_site_A": 0.04, "Bader_charge_e": 1.84}, "emptiest_Ti_site_before_it_was_emptied": {"height_A": 1.98, "neighbours_A": {"Si": [2.55, 2.55, 2.56, 2.57, 2.62, 2.72, 2.76, 2.79, 2.79, 2.8], "Ti": [3.14, 3.18, 3.18, 3.25]}, "next_atom_beyond_those_A": 3.96, "Voronoi_volume_A3": 14.1}, "nearest_atom_to_that_site_now_A": 2.37, "Al_to_that_A": 4.8, "over_the_lowest_form_eV": {"r²SCAN": 0.36}}, {"form": "E", "Al": {"height_A": 4.13, "neighbours_A": {"Si": [2.56, 2.58, 2.6, 2.6, 2.79, 2.81, 2.82, 2.84, 2.85, 2.97], "Ti": [3.09, 3.13, 3.19, 3.33]}, "next_atom_beyond_those_A": 4.09, "Voronoi_volume_A3": 14.9, "from_the_nearest_Ti_site_A": 0.08, "Bader_charge_e": 1.84}, "emptiest_Ti_site_before_it_was_emptied": {"height_A": 0.0, "neighbours_A": {"Si": [2.52, 2.53, 2.53, 2.53, 2.66, 2.71, 2.71, 2.71, 2.71, 2.71], "Ti": [3.14, 3.14, 3.17, 3.17]}, "next_atom_beyond_those_A": 4.13, "Voronoi_volume_A3": 13.5}, "nearest_atom_to_that_site_now_A": 2.31, "Al_to_that_A": 4.58, "over_the_lowest_form_eV": {"r²SCAN": 0.54}}, {"form": "F", "Al": {"height_A": 4.17, "neighbours_A": {"Si": [2.56, 2.58, 2.59, 2.61, 2.74, 2.79, 2.82, 2.85, 2.85, 2.89], "Ti": [3.08, 3.21, 3.21]}, "next_atom_beyond_those_A": 4.08, "Voronoi_volume_A3": 14.9, "from_the_nearest_Ti_site_A": 0.08, "Bader_charge_e": 1.85}, "emptiest_Ti_site_before_it_was_emptied": {"height_A": 4.13, "neighbours_A": {"Si": [2.53, 2.54, 2.55, 2.55, 2.72, 2.73, 2.73, 2.73, 2.78, 2.79], "Ti": [3.16, 3.19, 3.19, 3.25]}, "next_atom_beyond_those_A": 4.16, "Voronoi_volume_A3": 14.0}, "nearest_atom_to_that_site_now_A": 2.4, "Al_to_that_A": 3.23, "over_the_lowest_form_eV": {"r²SCAN": 0.71}}, {"form": "G", "Al": {"height_A": 0.04, "neighbours_A": {"Si": [2.51, 2.57, 2.58, 2.6, 2.68, 2.76, 2.76, 2.8, 2.83, 2.99], "Ti": [3.02, 3.16, 3.18, 3.2]}, "next_atom_beyond_those_A": 4.05, "Voronoi_volume_A3": 14.4, "from_the_nearest_Ti_site_A": 0.14, "Bader_charge_e": 1.96}, "emptiest_Ti_site_before_it_was_emptied": {"height_A": 4.13, "neighbours_A": {"Si": [2.53, 2.54, 2.55, 2.55, 2.72, 2.73, 2.73, 2.73, 2.78, 2.79], "Ti": [3.16, 3.19, 3.19, 3.25]}, "next_atom_beyond_those_A": 4.16, "Voronoi_volume_A3": 14.0}, "nearest_atom_to_that_site_now_A": 2.3, "Al_to_that_A": 4.53, "over_the_lowest_form_eV": {"r²SCAN": 0.86}}, {"form": "H", "Al": {"height_A": 2.15, "neighbours_A": {"Si": [2.5, 2.61, 2.72, 2.73, 2.73, 2.74, 2.8, 2.83, 3.01], "Ti": [3.07, 3.13]}, "next_atom_beyond_those_A": 3.25, "Voronoi_volume_A3": 16.5, "from_the_nearest_Ti_site_A": 0.23, "Bader_charge_e": 1.66}, "antisites": ["Si on Ti, 2.8 Å from the empty site"], "element_of_the_empty_site": "Si", "emptiest_Ti_site_before_it_was_emptied": {"height_A": 1.98, "neighbours_A": {"Si": [2.55, 2.55, 2.56, 2.57, 2.62, 2.72, 2.76, 2.79, 2.79, 2.8], "Ti": [3.14, 3.18, 3.18, 3.25]}, "next_atom_beyond_those_A": 3.96, "Voronoi_volume_A3": 14.1}, "nearest_atom_to_that_site_now_A": 0.46, "Al_to_that_A": 3.26, "host_atoms_well_off_their_sites": 1, "over_the_lowest_form_eV": {"r²SCAN": 1.29}}, {"form": "I", "Al": {"height_A": 2.18, "neighbours_A": {"Si": [2.54, 2.58, 2.62, 2.67, 2.73, 2.74, 2.76, 2.92, 3.27], "Ti": [2.76, 3.04, 3.1, 3.1]}, "next_atom_beyond_those_A": 3.62, "Voronoi_volume_A3": 15.1, "from_the_nearest_Ti_site_A": 0.35, "Bader_charge_e": 1.6}, "antisites": ["Si on Ti, 3.2 Å from the empty site"], "atoms_between_sites": ["Ti"], "element_of_the_empty_site": "Ti", "emptiest_Ti_site_before_it_was_emptied": {"height_A": 1.98, "neighbours_A": {"Si": [2.55, 2.55, 2.56, 2.57, 2.62, 2.72, 2.76, 2.79, 2.79, 2.8], "Ti": [3.14, 3.18, 3.18, 3.25]}, "next_atom_beyond_those_A": 3.96, "Voronoi_volume_A3": 14.1}, "nearest_atom_to_that_site_now_A": 2.11, "Al_to_that_A": 4.68, "host_atoms_well_off_their_sites": 2, "over_the_lowest_form_eV": {"r²SCAN": 1.57}}, {"form": "J", "Al": {"height_A": 2.09, "neighbours_A": {"Si": [2.53, 2.57, 2.58, 2.64, 2.66, 2.67, 2.73, 2.81, 3.23], "Ti": [2.73, 2.83, 3.0]}, "next_atom_beyond_those_A": 3.69, "Voronoi_volume_A3": 14.3, "from_the_nearest_Ti_site_A": 0.46, "Bader_charge_e": 1.67}, "antisites": ["Si on Ti, 4.9 Å from the empty site", "Ti on Si, 2.6 Å from the empty site"], "element_of_the_empty_site": "Ti", "emptiest_Ti_site_before_it_was_emptied": {"height_A": 1.98, "neighbours_A": {"Si": [2.55, 2.55, 2.56, 2.57, 2.62, 2.72, 2.76, 2.79, 2.79, 2.8], "Ti": [3.14, 3.18, 3.18, 3.25]}, "next_atom_beyond_those_A": 3.96, "Voronoi_volume_A3": 14.1}, "nearest_atom_to_that_site_now_A": 0.6, "Al_to_that_A": 3.4, "host_atoms_well_off_their_sites": 2, "over_the_lowest_form_eV": {"r²SCAN": 1.58}}, {"form": "K", "Al": {"height_A": 2.21, "neighbours_A": {"Si": [2.5, 2.54, 2.59, 2.66, 2.67, 2.72, 2.78, 2.9, 3.02], "Ti": [2.63, 3.0, 3.0, 3.25]}, "next_atom_beyond_those_A": 3.81, "Voronoi_volume_A3": 14.3, "from_the_nearest_Ti_site_A": 0.39, "Bader_charge_e": 1.63}, "emptiest_Ti_site_before_it_was_emptied": {"height_A": 1.98, "neighbours_A": {"Si": [2.55, 2.55, 2.56, 2.57, 2.62, 2.72, 2.76, 2.79, 2.79, 2.8], "Ti": [3.14, 3.18, 3.18, 3.25]}, "next_atom_beyond_those_A": 3.96, "Voronoi_volume_A3": 14.1}, "nearest_atom_to_that_site_now_A": 0.82, "Al_to_that_A": 4.76, "host_atoms_well_off_their_sites": 2, "over_the_lowest_form_eV": {"r²SCAN": 1.61}}], "main_hops": [{"hop": 1, "between_forms": ["K", "J"], "atoms_that_move_A": [["Al", 3.84]], "Al_at_the_top": {"height_A": 2.05, "neighbours_A": {"Si": [2.46, 2.46, 2.5, 2.52, 2.87, 3.07], "Ti": [2.77, 2.81]}, "next_atom_beyond_those_A": 3.28, "Voronoi_volume_A3": 16.7, "Bader_charge_e": 1.7}, "top_over_its_two_ends_eV": {"r²SCAN": [1.1, 1.13]}, "top_over_the_lowest_form_eV": {"r²SCAN": 2.71}}, {"hop": 2, "between_forms": ["I", "H"], "atoms_that_move_A": [["Ti", 2.29]], "Ti_at_the_top": {"height_A": 2.23, "neighbours_A": {"Si": [2.49, 2.52, 2.55, 2.79, 2.9, 3.09, 3.1], "Ti": [2.94]}, "next_atom_beyond_those_A": 3.23, "Voronoi_volume_A3": 18.0, "Bader_charge_e": 1.26}, "top_over_its_two_ends_eV": {"r²SCAN": [1.37, 1.66]}, "top_over_the_lowest_form_eV": {"r²SCAN": 2.95}}, {"hop": 3, "between_forms": ["E", "G"], "atoms_that_move_A": [["Al", 4.5]], "Al_at_the_top": {"height_A": 2.34, "neighbours_A": {"Si": [2.29, 2.31]}, "next_atom_beyond_those_A": 2.64, "Voronoi_volume_A3": 17.2}, "top_over_its_two_ends_eV": {"r²SCAN": [3.18, 2.86]}, "top_over_the_lowest_form_eV": {"r²SCAN": 3.72}}, {"hop": 4, "between_forms": ["one that isn't listed", "G"], "atoms_that_move_A": [["Ti", 3.32]], "Ti_at_the_top": {"height_A": 3.02, "neighbours_A": {"Si": [2.38, 2.4, 2.41, 2.47]}, "next_atom_beyond_those_A": 2.94, "Voronoi_volume_A3": 17.3, "Bader_charge_e": 1.19}, "top_over_the_lowest_form_eV": {"r²SCAN": 4.5}}, {"hop": 5, "between_forms": ["D", "F"], "atoms_that_move_A": [["Ti", 4.58]], "Ti_at_the_top": {"height_A": 3.46, "neighbours_A": {"Si": [2.38, 2.4, 2.48]}, "next_atom_beyond_those_A": 2.81, "Voronoi_volume_A3": 17.4}, "top_over_its_two_ends_eV": {"r²SCAN": [4.18, 3.82]}, "top_over_the_lowest_form_eV": {"r²SCAN": 4.53}}], "lowest_route_along_[010]": {"hops_in_a_repeat": 22, "repeat_A": {"[010]": 8.23, "[-101]": 4.88}, "highest_hop": 5, "migration_barrier_eV": {"r²SCAN": 4.53, "PBEsol": 4.94, "RPBE": 4.35}}, "lowest_route_along_[-101]": {"hops_in_a_repeat": 14, "repeat_A": {"[010]": 0.0, "[-101]": 4.88}, "highest_hop": 2, "migration_barrier_eV": {"r²SCAN": 2.95, "PBEsol": 2.82, "RPBE": 2.61}}}], "result": {"in the perfect crystal": {"migration_barrier_eV": {"r²SCAN": 3.87, "PBEsol": 4.23, "RPBE": 3.77}}, "along [010]": {"migration_barrier_eV": {"r²SCAN": 4.53, "PBEsol": 4.94, "RPBE": 4.35}}, "along [-101]": {"migration_barrier_eV": {"r²SCAN": 2.95, "PBEsol": 2.82, "RPBE": 2.61}}, "segregation_energy_eV_negative_if_bound": {"r²SCAN": -0.8, "PBEsol": -0.77, "RPBE": -0.72}, "easiest_top_over_the_lowest_state_in_the_perfect_crystal_eV": {"r²SCAN": 2.15, "PBEsol": 2.05, "RPBE": 1.88}, "easiest_direction_less_the_perfect_crystal_eV": {"r²SCAN": -0.93, "PBEsol": -1.41, "RPBE": -1.16}, "agreement": "The methods agree on the sign. In r²SCAN, PBEsol and RPBE the migration barrier is lower along the boundary. They span 0.48 eV, or 34% of the largest.", "with_the_segregation_energy_counted": {"about": "That difference plus the segregation energy is the change in the activation energy of the flux that this defect carries, while it's dilute and in equilibrium with the perfect crystal. A strongly bound one soon fills its sites, and then gains less. Another defect may carry more.", "easiest_direction_less_the_perfect_crystal_eV": {"r²SCAN": -1.72, "PBEsol": -2.18, "RPBE": -1.88}, "agreement": "The methods agree on the sign. In r²SCAN, PBEsol and RPBE that flux has a lower activation energy along the boundary. They span 0.46 eV, or 21% of the largest."}, "log10_rates": {"about": "The common logarithm of (kT/h) exp(−E/kT), per second, with that migration barrier as E. The prefactor is assumed, and entropies and correlation are left out, so it may be off by a few powers of ten. It's for a defect that is already there.", "at_100_C": {"easiest direction": {"r²SCAN": -27.0, "PBEsol": -25.2, "RPBE": -22.4, "spread": 4.6}, "perfect crystal": {"r²SCAN": -39.4, "PBEsol": -44.2, "RPBE": -38.0, "spread": 6.2}}, "at_400_C": {"easiest direction": {"r²SCAN": -8.9, "PBEsol": -8.0, "RPBE": -6.4, "spread": 2.5}, "perfect crystal": {"r²SCAN": -15.8, "PBEsol": -18.5, "RPBE": -15.1, "spread": 3.4}}}}, "structures": {"of": "Al in place of Ti, with one Ti vacancy, at the boundary, relaxed in r²SCAN", "cell_A": [[8.228, 4.885, 0.0], [-8.228, 4.885, 0.0], [0.0, 0.0, 28.9399]], "boundary_at_z_A": 14.47, "symbols": "Si Si Si Si Si Si Si Si Ti Ti Ti Ti Ti Ti Ti Ti Ti Ti Ti Ti Si Si Si Si Si Si Si Si Si Si Si Si Si Si Si Si Si Si Si Si Si Si Si Si Si Si Si Si Si Si Si Si Si Si Si Si Si Si Si Si Si Si Si Si Si Si Si Si Si Si Si Si Si Si Si Si Si Si Si Si Si Si Si Si Si Si Si Si Si Si Si Si Si Si Si Si Si Si Si Si Si Si Si Si Si Si Si Si Si Si Si Si Si Si Si Si Si Si Si Si Si Si Si Si Ti Ti Ti Ti Ti Ti Ti Ti Ti Ti Ti Ti Ti Ti Ti Ti Ti Ti Ti Ti Ti Ti Ti Ti Ti Ti Ti Ti Ti Ti Ti Ti Ti Ti Ti Ti Ti Ti Ti Ti Ti Ti Al", "lowest_form_A": [[2.46, 2.66, 0.0], [7.82, 2.87, 0.0], [4.52, 0.43, 0.0], [1.66, 0.22, 0.0], [2.46, 7.55, 0.0], [7.82, 7.75, 0.0], [4.52, 5.31, 0.0], [1.66, 5.1, 0.0], [5.16, 2.87, 0.0], [7.18, 0.42, 0.0], [1.04, 1.7, 1.98], [3.08, 4.14, 1.98], [1.04, 1.7, 26.96], [3.08, 4.14, 26.96], [5.16, 7.75, 0.0], [7.18, 5.31, 0.0], [1.04, 6.58, 1.98], [3.08, 9.02, 1.98], [1.04, 6.58, 26.96], [3.08, 9.02, 26.96], [0.29, 4.13, 2.04], [3.82, 1.69, 2.04], [5.87, 4.15, 2.07], [6.47, 1.7, 2.07], [1.76, 2.95, 4.1], [2.36, 0.51, 4.1], [4.42, 2.98, 4.13], [7.92, 0.53, 4.13], [0.31, 1.79, 6.2], [3.8, 4.24, 6.2], [6.48, 4.26, 6.2], [5.87, 1.81, 6.21], [2.36, 3.06, 8.25], [1.77, 0.62, 8.25], [7.9, 3.07, 8.26], [4.43, 0.64, 8.28], [0.3, 4.33, 10.34], [3.83, 1.9, 10.36], [6.4, 1.91, 10.3], [5.72, 4.45, 10.44], [2.35, 0.74, 12.4], [1.78, 3.18, 12.41], [8.0, 0.72, 12.43], [4.43, 3.34, 12.41], [5.81, 2.33, 14.43], [0.44, 2.04, 14.48], [3.76, 4.54, 14.47], [6.56, 4.62, 14.46], [7.92, 0.76, 16.54], [4.41, 3.24, 16.52], [2.37, 0.77, 16.52], [1.77, 3.21, 16.53], [6.47, 1.95, 18.58], [5.87, 4.39, 18.57], [3.81, 1.93, 18.59], [0.3, 4.36, 18.6], [7.92, 3.1, 20.67], [4.42, 0.66, 20.66], [1.75, 0.64, 20.67], [2.36, 3.08, 20.67], [5.86, 1.83, 22.73], [6.48, 4.27, 22.73], [3.8, 4.26, 22.74], [0.31, 1.81, 22.74], [7.92, 0.55, 24.81], [4.42, 2.99, 24.81], [1.76, 2.96, 24.84], [2.35, 0.52, 24.84], [5.87, 4.15, 26.87], [6.47, 1.71, 26.87], [0.29, 4.14, 26.9], [3.82, 1.69, 26.9], [0.29, 9.02, 2.04], [3.82, 6.58, 2.04], [5.87, 9.03, 2.07], [6.47, 6.59, 2.07], [1.76, 7.83, 4.09], [2.35, 5.39, 4.1], [4.42, 7.86, 4.13], [7.92, 5.42, 4.13], [0.31, 6.68, 6.19], [3.81, 9.12, 6.2], [6.47, 9.14, 6.21], [5.86, 6.7, 6.21], [2.37, 7.95, 8.27], [1.75, 5.51, 8.27], [7.91, 7.95, 8.27], [4.42, 5.52, 8.26], [0.39, 9.25, 10.25], [3.81, 6.76, 10.33], [6.5, 6.81, 10.4], [5.89, 9.24, 10.39], [2.36, 5.62, 12.42], [1.93, 8.05, 12.4], [7.98, 5.67, 12.47], [4.5, 8.01, 12.49], [5.74, 6.93, 14.33], [0.38, 6.92, 14.54], [3.7, 9.38, 14.44], [6.57, 9.61, 14.44], [7.93, 5.64, 16.5], [4.42, 8.11, 16.48], [2.35, 5.66, 16.55], [1.76, 8.11, 16.55], [6.48, 6.84, 18.55], [5.86, 9.28, 18.55], [3.82, 6.81, 18.59], [0.3, 9.25, 18.6], [7.92, 7.98, 20.67], [4.42, 5.55, 20.67], [1.75, 5.53, 20.68], [2.36, 7.97, 20.67], [5.86, 6.71, 22.73], [6.48, 9.16, 22.73], [3.8, 9.14, 22.74], [0.31, 6.7, 22.74], [7.92, 5.43, 24.81], [4.42, 7.87, 24.81], [1.76, 7.84, 24.84], [2.35, 5.4, 24.84], [5.87, 9.04, 26.87], [6.47, 6.59, 26.87], [0.29, 9.02, 26.9], [3.82, 6.58, 26.9], [5.14, 0.53, 4.13], [7.2, 2.97, 4.13], [3.09, 1.79, 6.18], [1.02, 4.24, 6.18], [5.15, 3.09, 8.31], [7.21, 0.63, 8.29], [3.04, 4.33, 10.33], [1.05, 1.9, 10.34], [5.15, 0.8, 12.5], [3.1, 2.07, 14.45], [1.04, 4.5, 14.46], [7.18, 3.2, 16.49], [5.15, 0.79, 16.43], [3.08, 4.37, 18.6], [1.03, 1.92, 18.59], [5.14, 3.1, 20.65], [7.2, 0.65, 20.65], [1.03, 4.25, 22.76], [3.08, 1.81, 22.76], [5.14, 0.54, 24.81], [7.2, 2.99, 24.81], [5.14, 5.42, 4.13], [7.2, 7.86, 4.13], [3.08, 6.68, 6.18], [1.03, 9.12, 6.18], [5.14, 7.95, 8.3], [7.18, 5.51, 8.32], [3.13, 9.21, 10.35], [1.02, 6.79, 10.35], [7.21, 8.08, 12.52], [3.05, 6.94, 14.5], [1.04, 9.34, 14.45], [7.18, 8.09, 16.39], [5.15, 5.67, 16.46], [3.08, 9.26, 18.59], [1.03, 6.81, 18.61], [5.14, 7.99, 20.64], [7.2, 5.55, 20.65], [1.03, 9.14, 22.76], [3.08, 6.7, 22.76], [5.14, 5.43, 24.81], [7.2, 7.87, 24.81], [7.32, 3.18, 12.3]], "top_of_the_easiest_route_A": [[2.46, 2.66, 0.0], [7.82, 2.87, 0.0], [4.52, 0.43, 0.0], [1.66, 0.22, 0.0], [2.46, 7.55, 0.0], [7.82, 7.75, 0.0], [4.52, 5.31, 0.0], [1.66, 5.1, 0.0], [5.16, 2.87, 0.0], [7.18, 0.42, 0.0], [1.04, 1.7, 1.98], [3.08, 4.14, 1.98], [1.04, 1.7, 26.96], [3.08, 4.14, 26.96], [5.16, 7.75, 0.0], [7.18, 5.31, 0.0], [1.04, 6.58, 1.98], [3.08, 9.02, 1.98], [1.04, 6.58, 26.96], [3.08, 9.02, 26.96], [0.29, 4.13, 2.03], [3.82, 1.69, 2.03], [5.88, 4.15, 2.06], [6.47, 1.7, 2.06], [1.77, 2.96, 4.08], [2.36, 0.51, 4.08], [4.43, 2.98, 4.11], [7.93, 0.54, 4.12], [0.33, 1.8, 6.17], [3.82, 4.24, 6.17], [6.49, 4.27, 6.19], [5.89, 1.83, 6.18], [2.38, 3.1, 8.24], [1.77, 0.66, 8.23], [7.94, 3.09, 8.22], [4.42, 0.62, 8.2], [0.48, 4.36, 10.1], [3.78, 1.92, 10.23], [6.56, 1.94, 10.32], [5.86, 4.46, 10.3], [4.84, 0.62, 12.17], [2.06, 0.72, 12.4], [7.78, -3.82, 12.48], [4.36, 3.16, 12.5], [5.82, 2.17, 14.49], [0.36, 2.07, 14.58], [3.68, 4.49, 14.48], [6.55, 4.57, 14.51], [7.91, 0.76, 16.58], [4.39, 3.21, 16.52], [2.32, 0.78, 16.57], [1.75, 3.21, 16.59], [6.44, 1.94, 18.62], [5.84, 4.38, 18.59], [3.78, 1.92, 18.63], [0.28, 4.36, 18.64], [7.89, 3.09, 20.7], [4.4, 0.65, 20.69], [1.73, 0.64, 20.7], [2.34, 3.08, 20.69], [5.85, 1.82, 22.76], [6.46, 4.26, 22.76], [3.79, 4.25, 22.76], [0.3, 1.81, 22.76], [7.91, 0.54, 24.82], [4.41, 2.98, 24.82], [1.75, 2.96, 24.85], [2.34, 0.52, 24.85], [5.87, 4.15, 26.88], [6.47, 1.71, 26.88], [0.29, 4.14, 26.91], [3.82, 1.69, 26.91], [0.29, 9.02, 2.03], [3.82, 6.58, 2.03], [5.88, 9.03, 2.06], [6.47, 6.59, 2.06], [1.77, 7.84, 4.08], [2.36, 5.4, 4.09], [4.43, 7.86, 4.11], [7.92, 5.42, 4.12], [0.33, 6.69, 6.17], [3.81, 9.13, 6.16], [6.48, 9.14, 6.17], [5.89, 6.7, 6.18], [2.37, 7.98, 8.25], [1.8, 5.55, 8.23], [7.89, 7.96, 8.21], [4.44, 5.51, 8.25], [0.36, 9.26, 10.22], [3.84, 6.78, 10.34], [6.55, 6.89, 10.43], [5.86, 9.24, 10.21], [1.99, 5.6, 12.39], [1.82, 8.05, 12.4], [10.04, 8.07, 12.42], [4.3, 8.01, 12.46], [5.86, 7.21, 14.43], [0.25, 6.91, 14.46], [3.69, 9.35, 14.6], [6.59, 9.58, 14.58], [7.88, 5.64, 16.56], [4.39, 8.08, 16.58], [2.33, 5.66, 16.55], [1.71, 8.1, 16.54], [6.45, 6.82, 18.61], [5.84, 9.27, 18.62], [3.78, 6.81, 18.63], [0.27, 9.24, 18.63], [7.89, 7.98, 20.7], [4.41, 5.53, 20.69], [1.73, 5.53, 20.7], [2.34, 7.97, 20.7], [5.85, 6.71, 22.76], [6.46, 9.15, 22.76], [3.79, 9.14, 22.76], [0.3, 6.69, 22.76], [7.91, 5.43, 24.82], [4.41, 7.87, 24.82], [1.75, 7.84, 24.85], [2.34, 5.4, 24.85], [5.87, 9.03, 26.88], [6.47, 6.59, 26.88], [0.29, 9.02, 26.91], [3.82, 6.58, 26.91], [5.15, 0.54, 4.12], [7.21, 2.98, 4.12], [3.1, 1.8, 6.16], [1.05, 4.24, 6.16], [5.17, 3.06, 8.32], [7.21, 0.64, 8.24], [3.14, 4.34, 10.36], [1.04, 1.92, 10.33], [7.39, -0.51, 12.24], [3.05, 2.02, 14.46], [1.02, 4.48, 14.53], [7.15, 3.21, 16.53], [5.12, 0.76, 16.51], [3.06, 4.37, 18.61], [1.0, 1.92, 18.63], [5.12, 3.1, 20.68], [7.18, 0.65, 20.68], [1.01, 4.25, 22.78], [3.07, 1.81, 22.78], [5.13, 0.54, 24.82], [7.19, 2.98, 24.82], [5.15, 5.42, 4.12], [7.21, 7.86, 4.12], [3.11, 6.69, 6.17], [1.04, 9.13, 6.16], [5.14, 7.95, 8.25], [7.22, 5.54, 8.29], [3.09, 9.25, 10.36], [1.02, 6.8, 10.32], [5.19, 5.6, 12.52], [3.01, 6.92, 14.45], [0.99, 9.37, 14.46], [7.16, 8.07, 16.54], [5.12, 5.66, 16.45], [3.05, 9.25, 18.62], [1.01, 6.81, 18.62], [5.12, 7.98, 20.68], [7.18, 5.54, 20.68], [1.01, 9.14, 22.78], [3.07, 6.69, 22.78], [5.13, 5.42, 24.82], [7.19, 7.87, 24.82], [7.32, 3.25, 12.33]]}, "notes_on_the_results": {"doubts": ["For Al in place of Ti, with one Ti vacancy, at the boundary: in this narrow cell it can travel through its periodic image, by a closed row of displaced atoms or by leaving a part of itself behind, which is no lone defect's route. Such forms, and the hops whose proposed paths do so, were set aside. ", "For Al in place of Ti, with one Ti vacancy, at the boundary: its route along [010] passes a form with an atom on another element's site, and such routes weren't sought systematically.", "For Al in place of Ti, with one Ti vacancy, at the boundary: its route along [-101] passes a form with an atom on another element's site, and such routes weren't sought systematically."]}, "run_times": ["search for forms and paths on the learned potential PET-MAD, 2 runs (167 atoms): 2,539 to 6,160 s each on 16 vCPUs (AMD EPYC).", "r²SCAN relaxations of forms, paths and saddles in the DFT code, 26 runs (167 atoms): 14 to 255 s each on one H100.", "force constants on the learned potential PET-MAD, from which DFT's optimiser starts, 21 runs (167 atoms): 40 to 497 s each on 8 vCPUs (AMD EPYC, AMD EPYC 9755, Intel Xeon).", "search for forms and paths on the learned potential PET-MAD, 26 runs (95 to 167 atoms): 3 to 3,819 s each on 8 vCPUs (AMD EPYC, Intel Xeon).", "r²SCAN single point, with a search for lower electronic states, in the DFT code, 16 runs (167 atoms): 30 to 58 s each on one H100.", "PBEsol stresses of the perfect crystal, for its lattice, in the DFT code (6 atoms): 76 s on 16 vCPUs (AMD EPYC).", "PBEsol single point, with a search for lower electronic states, in the DFT code, 4 runs (167 atoms): 21 to 35 s each on one H100.", "RPBE stresses of the perfect crystal, for its lattice, in the DFT code (6 atoms): 59 s on 16 vCPUs (AMD EPYC).", "RPBE single point, with a search for lower electronic states, in the DFT code, 4 runs (167 atoms): 21 to 26 s each on one H100.", "r²SCAN single point, with a search for lower electronic states, in the DFT code (168 atoms): 27 s on one H200.", "PBEsol single point, with a search for lower electronic states, in the DFT code (168 atoms): 18 s on one H200.", "RPBE single point, with a search for lower electronic states, in the DFT code (168 atoms): 17 s on one H200.", "r²SCAN relaxations of forms, paths and saddles in the DFT code, 9 runs (95 atoms): 125 to 1,899 s each on 8 vCPUs (AMD EPYC, AMD EPYC 9755).", "r²SCAN single point, with a search for lower electronic states, in the DFT code, 6 runs (95 to 96 atoms): 278 to 462 s each on 8 vCPUs (AMD EPYC, AMD EPYC 9755).", "PBEsol single point, with a search for lower electronic states, in the DFT code, 4 runs (95 to 96 atoms): 115 to 177 s each on 8 vCPUs (AMD EPYC, Intel Xeon).", "RPBE single point, with a search for lower electronic states, in the DFT code, 4 runs (95 to 96 atoms): 99 to 152 s each on 8 vCPUs (AMD EPYC, AMD EPYC 9755)."]}